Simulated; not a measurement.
{"material": "β-Al₀.₅In₀.₂₅Ga₁.₂₅O₃/β-AlIn₀.₂₅Ga₀.₇₅O₃ on β-Al₀.₅In₀.₂₅Ga₁.₂₅O₃(010)", "family": "junctions of β-Ga₂O₃'s alloys", "design": {"substrate": "beta-Al0.5In0.25Ga1.25O3", "face": "010", "first": "beta-Al0.5In0.25Ga1.25O3", "second": "beta-AlIn0.25Ga0.75O3"}, "junction": "β-Al₀.₅In₀.₂₅Ga₁.₂₅O₃/β-AlIn₀.₂₅Ga₀.₇₅O₃ on β-Al₀.₅In₀.₂₅Ga₁.₂₅O₃(010)", "structure": "β-gallia", "substrate": "β-Al₀.₅In₀.₂₅Ga₁.₂₅O₃", "face": "(010)", "method": {"program": "dft", "version": "0.2.0 for most permittivities and relaxations of superlattices", "settings": "PAW at 520 eV. Each layer is relaxed in r²SCAN as a strained bulk crystal. Its band edges are those of a dielectric-dependent hybrid, which is PBE0 with its share of exact exchange set once to the inverse of the layer's electronic permittivity in r²SCAN. r²SCAN adds the shifts from a finer k-mesh and from spin–orbit coupling. The potentials at the atoms of an r²SCAN superlattice line up the two layers, whose middles are held while the interfaces relax, and the barriers are the mean of its two interfaces'."}, "check_against_measurements": {"summary": "The barrier for electrons was compared with 10 measured junctions of β-(Al,Ga)₂O₃ on β-Ga₂O₃ (Bhuiyan et al., 2020, 2021 and 2023; Wakabayashi et al., 2018), each a valence offset from photoemission plus measured gaps, with up to 52% Al, which was rounded to eighths. Its mean error was 0.07 eV in a value and 0.12 eV in a change between two junctions, but nine of the ten come from one laboratory and are uncertain by 0.15 to 0.2 eV, and four are on (100), which isn't offered here since its calculated value depends by up to 0.2 eV on where the alloy's cell is cut. The barrier for holes, on which the type of alignment rests, failed its check, and the face's effect, alloys with In or more Al, other substrates and the gaps are unchecked.", "properties": {"barrier for electrons": {"bar": "met", "least_change_taken_as_resolved": "0.2 eV"}}, "failed": {"barrier for holes": "an error in a change of 0.133 eV, against a bar of 0.06 and 0.125 for predicting no change"}}, "warnings": "An alloy is one small ordered cell, the interfaces are undoped, and the atoms don't vibrate. Whether a layer could be grown, or would relax its strain, separate or take another structure, is untested.", "definitions": "The barrier for electrons is the second layer's conduction edge less the first's, and that for holes is the first's valence edge less the second's. Of the four methods, the last is the result, and the only one that the check against measurements speaks of. The substrate only sets the lattice in the plane. Strain is positive under tension, against a lattice that in an alloy is interpolated linearly between calculated ones.", "barriers_from_the_first_layer_into_the_second_eV": {"r²SCAN": {"electrons": 0.357, "holes": 0.021}, "HSE06": {"electrons": 0.332, "holes": 0.048}, "dielectric-dependent hybrid": {"electrons": 0.392, "holes": 0.167}, "that hybrid with spin–orbit coupling": {"electrons": 0.393, "holes": 0.167}}, "calculated_alignment": "straddling (type I)", "layers": [{"material": "β-Al₀.₅In₀.₂₅Ga₁.₂₅O₃", "is_an_ordered_model_of_an_alloy": true, "strains_along_the_cell_vectors_in_the_plane_percent": [0.0, 0.0], "principal_strains_in_the_plane_percent": [0.0, 0.0], "strain_along_the_growth_percent": -0.26, "mean_bonds_A": {"In–O": 2.133, "Ga–O": 1.997, "Al–O": 1.956, "Ga–O in tetrahedra": 1.845}, "electronic_permittivity_r2scan": 3.59, "share_of_exact_exchange": 0.278, "orbitals_of_the_edges_r2scan": {"valence": {"O 2p": 0.983, "Ga 3d": 0.01}, "conduction": {"O 2s": 0.294, "O 2p": 0.065, "In 5s": 0.135, "Ga 4s": 0.416, "Ga 4p": 0.007, "Al 3s": 0.076}}, "gap_eV": {"r²SCAN": 3.026, "HSE06": 4.128, "dielectric-dependent hybrid": 5.133, "that hybrid with spin–orbit coupling": 5.135}, "structure_before_relaxing_A": {"symbols": ["O", "O", "O", "O", "O", "O", "O", "O", "O", "O", "O", "O", "In", "Ga", "Al", "Al", "Ga", "Ga", "Ga", "Ga"], "cell": [[5.814, 0.0, 0.0], [-2.852713, 11.989287, 0.0], [0.0, 0.0, 3.054]], "positions": [[0.168842, 1.978232, 0.0], [2.779763, 2.074147, 0.0], [0.079252, 5.946686, 0.0], [2.882035, 6.042601, 0.0], [0.181524, 9.91514, 0.0], [2.792444, 10.011055, 0.0], [4.308391, 0.047957, 1.527], [1.607881, 3.920497, 1.527], [4.218801, 4.016411, 1.527], [-1.257514, 7.972876, 1.527], [1.353406, 8.06879, 1.527], [-1.347104, 11.94133, 1.527], [3.018482, 4.076358, 0.0], [-0.057195, 7.912929, 0.0], [1.369162, 1.918286, 1.527], [1.592125, 10.071001, 1.527], [4.365386, 1.079036, 0.0], [-1.404099, 10.910251, 0.0], [0.022258, 4.915608, 1.527], [2.939029, 7.073679, 1.527]]}, "structure_after_relaxing_A": {"symbols": ["O", "O", "O", "O", "O", "O", "O", "O", "O", "O", "O", "O", "In", "Ga", "Al", "Al", "Ga", "Ga", "Ga", "Ga"], "cell": [[5.814, 0.0, 0.0], [-2.852713, 11.989287, 0.0], [0.0, 0.0, 3.045912]], "positions": [[0.172324, 1.80546, 0.0], [2.689821, 1.903911, 0.0], [0.147799, 6.020946, 0.0], [2.925461, 6.211402, 0.0], [0.210551, 9.965958, 0.0], [2.737432, 10.048423, 0.0], [4.296041, -0.041287, 1.522956], [1.470456, 3.772472, 1.522956], [4.379164, 3.9762, 1.522956], [-1.200866, 8.04563, 1.522956], [1.384068, 8.200569, 1.522956], [-1.391651, 11.920697, 1.522956], [2.981441, 4.074478, 0.0], [-0.000497, 7.982445, 0.0], [1.304822, 1.783593, 1.522956], [1.573304, 10.115586, 1.522956], [4.331467, 0.992159, 0.0], [-1.431858, 10.891404, 0.0], [0.059233, 4.983225, 1.522956], [2.974358, 7.239599, 1.522956]]}}, {"material": "β-AlIn₀.₂₅Ga₀.₇₅O₃", "is_an_ordered_model_of_an_alloy": true, "strains_along_the_cell_vectors_in_the_plane_percent": [0.81, 0.91], "principal_strains_in_the_plane_percent": [0.8, 0.95], "strain_along_the_growth_percent": -0.77, "mean_bonds_A": {"In–O": 2.135, "Al–O": 1.955, "Ga–O in tetrahedra": 1.843, "Al–O in tetrahedra": 1.798}, "electronic_permittivity_r2scan": 3.4, "share_of_exact_exchange": 0.294, "orbitals_of_the_edges_r2scan": {"valence": {"O 2p": 0.98, "Al 3p": 0.007}, "conduction": {"O 2s": 0.283, "O 2p": 0.092, "In 5s": 0.169, "Al 3s": 0.137, "Al 3p": 0.008, "Ga 4s": 0.294, "Ga 4p": 0.014}}, "gap_eV": {"r²SCAN": 3.404, "HSE06": 4.508, "dielectric-dependent hybrid": 5.693, "that hybrid with spin–orbit coupling": 5.694}, "structure_before_relaxing_A": {"symbols": ["O", "O", "O", "O", "O", "O", "O", "O", "O", "O", "O", "O", "In", "Al", "Al", "Al", "Ga", "Al", "Ga", "Ga"], "cell": [[5.814, 0.0, 0.0], [-2.852713, 11.989287, 0.0], [0.0, 0.0, 3.005262]], "positions": [[0.168842, 1.978232, 0.0], [2.779763, 2.074147, 0.0], [0.079252, 5.946686, 0.0], [2.882035, 6.042601, 0.0], [0.181524, 9.91514, 0.0], [2.792444, 10.011055, 0.0], [4.308391, 0.047957, 1.502631], [1.607881, 3.920497, 1.502631], [4.218801, 4.016411, 1.502631], [-1.257514, 7.972876, 1.502631], [1.353406, 8.06879, 1.502631], [-1.347104, 11.94133, 1.502631], [3.018482, 4.076358, 0.0], [-0.057195, 7.912929, 0.0], [1.369162, 1.918286, 1.502631], [1.592125, 10.071001, 1.502631], [4.365386, 1.079036, 0.0], [-1.404099, 10.910251, 0.0], [0.022258, 4.915608, 1.502631], [2.939029, 7.073679, 1.502631]]}, "structure_after_relaxing_A": {"symbols": ["O", "O", "O", "O", "O", "O", "O", "O", "O", "O", "O", "O", "In", "Al", "Al", "Al", "Ga", "Al", "Ga", "Ga"], "cell": [[5.814, 0.0, 0.0], [-2.852713, 11.989287, 0.0], [0.0, 0.0, 2.997823]], "positions": [[0.182745, 1.762734, 0.0], [2.683901, 1.891032, 0.0], [0.14658, 6.109439, 0.0], [2.925962, 6.23316, 0.0], [0.148827, 9.934446, 0.0], [2.769395, 10.064924, 0.0], [4.27195, -0.061059, 1.498911], [1.457197, 3.790183, 1.498911], [4.39956, 3.993938, 1.498911], [-1.150476, 8.035774, 1.498911], [1.35275, 8.202049, 1.498911], [-1.393589, 11.822764, 1.498911], [2.974896, 4.095651, 0.0], [0.004294, 8.010689, 0.0], [1.321722, 1.731458, 1.498911], [1.563984, 10.102226, 1.498911], [4.330555, 0.98654, 0.0], [-1.433366, 10.863485, 0.0], [0.064784, 5.036442, 1.498911], [2.991197, 7.286994, 1.498911]]}}], "superlattice": {"thicknesses_A": {"β-Al₀.₅In₀.₂₅Ga₁.₂₅O₃": 10.7, "β-AlIn₀.₂₅Ga₀.₇₅O₃": 10.5}, "atoms_held": [2, 5, 9, 12, 16, 19, 22, 25, 29, 32, 36, 39, 44, 47, 50, 53, 58, 61, 64, 67, 71, 74, 78, 81, 85, 88, 93, 96, 100, 103, 107, 110, 113, 116, 121, 124, 127, 130, 135, 138], "structure_before_relaxing_A": {"symbols": ["O", "O", "O", "O", "O", "O", "O", "O", "O", "O", "O", "O", "O", "O", "O", "O", "O", "O", "O", "O", "O", "O", "O", "O", "O", "O", "O", "O", "O", "O", "O", "O", "O", "O", "O", "O", "O", "O", "O", "O", "O", "O", "In", "In", "In", "In", "Ga", "Ga", "Ga", "Al", "Al", "Al", "Al", "Al", "Al", "Al", "Ga", "Ga", "Ga", "Ga", "Ga", "Ga", "Ga", "Ga", "Ga", "Ga", "Ga", "Ga", "Ga", "Ga", "O", "O", "O", "O", "O", "O", "O", "O", "O", "O", "O", "O", "O", "O", "O", "O", "O", "O", "O", "O", "O", "O", "O", "O", "O", "O", "O", "O", "O", "O", "O", "O", "O", "O", "O", "O", "O", "O", "O", "O", "O", "O", "In", "In", "In", "Al", "Al", "Al", "Al", "Al", "Al", "Al", "Al", "Al", "Al", "Al", "Ga", "Ga", "Ga", "Al", "Al", "Al", "Al", "Ga", "Ga", "Ga", "Ga", "Ga", "Ga", "Ga"], "cell": [[5.814, 0.0, 0.0], [-2.852713, 11.989287, 0.0], [0.0, 0.0, 21.153072]], "positions": [[0.172324, 1.80546, 0.0], [0.172324, 1.80546, 3.045912], [0.172324, 1.80546, 6.091824], [0.172324, 1.80546, 9.137736], [2.689821, 1.903911, 3.045912], [2.689821, 1.903911, 6.091824], [2.689821, 1.903911, 9.137736], [0.147799, 6.020946, 0.0], [0.147799, 6.020946, 3.045912], [0.147799, 6.020946, 6.091824], [0.147799, 6.020946, 9.137736], [2.925461, 6.211402, 3.045912], [2.925461, 6.211402, 6.091824], [2.925461, 6.211402, 9.137736], [0.210551, 9.965958, 0.0], [0.210551, 9.965958, 3.045912], [0.210551, 9.965958, 6.091824], [0.210551, 9.965958, 9.137736], [2.737432, 10.048423, 3.045912], [2.737432, 10.048423, 6.091824], [2.737432, 10.048423, 9.137736], [1.443328, 11.948, 1.522956], [1.443328, 11.948, 4.568868], [1.443328, 11.948, 7.61478], [1.470456, 3.772472, 1.522956], [1.470456, 3.772472, 4.568868], [1.470456, 3.772472, 7.61478], [1.470456, 3.772472, 10.660692], [4.379164, 3.9762, 1.522956], [4.379164, 3.9762, 4.568868], [4.379164, 3.9762, 7.61478], [-1.200866, 8.04563, 1.522956], [-1.200866, 8.04563, 4.568868], [-1.200866, 8.04563, 7.61478], [-1.200866, 8.04563, 10.660692], [1.384068, 8.200569, 1.522956], [1.384068, 8.200569, 4.568868], [1.384068, 8.200569, 7.61478], [-1.391651, 11.920697, 1.522956], [-1.391651, 11.920697, 4.568868], [-1.391651, 11.920697, 7.61478], [-1.391651, 11.920697, 10.660692], [2.981441, 4.074478, 0.0], [2.981441, 4.074478, 3.045912], [2.981441, 4.074478, 6.091824], [2.981441, 4.074478, 9.137736], [-0.000497, 7.982445, 3.045912], [-0.000497, 7.982445, 6.091824], [-0.000497, 7.982445, 9.137736], [1.304822, 1.783593, 1.522956], [1.304822, 1.783593, 4.568868], [1.304822, 1.783593, 7.61478], [1.573304, 10.115586, 1.522956], [1.573304, 10.115586, 4.568868], [1.573304, 10.115586, 7.61478], [1.573304, 10.115586, 10.660692], [4.331467, 0.992159, 0.0], [4.331467, 0.992159, 3.045912], [4.331467, 0.992159, 6.091824], [4.331467, 0.992159, 9.137736], [-1.431858, 10.891404, 3.045912], [-1.431858, 10.891404, 6.091824], [-1.431858, 10.891404, 9.137736], [0.059233, 4.983225, 1.522956], [0.059233, 4.983225, 4.568868], [0.059233, 4.983225, 7.61478], [2.974358, 7.239599, 1.522956], [2.974358, 7.239599, 4.568868], [2.974358, 7.239599, 7.61478], [2.974358, 7.239599, 10.660692], [0.182745, 1.762734, 12.159604], [0.182745, 1.762734, 15.157427], [0.182745, 1.762734, 18.15525], [2.683901, 1.891032, 12.159604], [2.683901, 1.891032, 15.157427], [2.683901, 1.891032, 18.15525], [2.683901, 1.891032, 0.0], [0.14658, 6.109439, 12.159604], [0.14658, 6.109439, 15.157427], [0.14658, 6.109439, 18.15525], [2.925962, 6.23316, 12.159604], [2.925962, 6.23316, 15.157427], [2.925962, 6.23316, 18.15525], [2.925962, 6.23316, 0.0], [0.148827, 9.934446, 12.159604], [0.148827, 9.934446, 15.157427], [0.148827, 9.934446, 18.15525], [2.769395, 10.064924, 12.159604], [2.769395, 10.064924, 15.157427], [2.769395, 10.064924, 18.15525], [2.769395, 10.064924, 0.0], [1.419237, 11.928228, 10.660692], [1.419237, 11.928228, 13.658515], [1.419237, 11.928228, 16.656338], [1.419237, 11.928228, 19.654161], [1.457197, 3.790183, 13.658515], [1.457197, 3.790183, 16.656338], [1.457197, 3.790183, 19.654161], [4.39956, 3.993938, 10.660692], [4.39956, 3.993938, 13.658515], [4.39956, 3.993938, 16.656338], [4.39956, 3.993938, 19.654161], [-1.150476, 8.035774, 13.658515], [-1.150476, 8.035774, 16.656338], [-1.150476, 8.035774, 19.654161], [1.35275, 8.202049, 10.660692], [1.35275, 8.202049, 13.658515], [1.35275, 8.202049, 16.656338], [1.35275, 8.202049, 19.654161], [-1.393589, 11.822764, 13.658515], [-1.393589, 11.822764, 16.656338], [-1.393589, 11.822764, 19.654161], [2.974896, 4.095651, 12.159604], [2.974896, 4.095651, 15.157427], [2.974896, 4.095651, 18.15525], [0.004294, 8.010689, 12.159604], [0.004294, 8.010689, 15.157427], [0.004294, 8.010689, 18.15525], [0.004294, 8.010689, 0.0], [1.321722, 1.731458, 10.660692], [1.321722, 1.731458, 13.658515], [1.321722, 1.731458, 16.656338], [1.321722, 1.731458, 19.654161], [1.563984, 10.102226, 13.658515], [1.563984, 10.102226, 16.656338], [1.563984, 10.102226, 19.654161], [4.330555, 0.98654, 12.159604], [4.330555, 0.98654, 15.157427], [4.330555, 0.98654, 18.15525], [-1.433366, 10.863485, 12.159604], [-1.433366, 10.863485, 15.157427], [-1.433366, 10.863485, 18.15525], [-1.433366, 10.863485, 0.0], [0.064784, 5.036442, 10.660692], [0.064784, 5.036442, 13.658515], [0.064784, 5.036442, 16.656338], [0.064784, 5.036442, 19.654161], [2.991197, 7.286994, 13.658515], [2.991197, 7.286994, 16.656338], [2.991197, 7.286994, 19.654161]]}, "structure_after_relaxing_A": {"symbols": ["O", "O", "O", "O", "O", "O", "O", "O", "O", "O", "O", "O", "O", "O", "O", "O", "O", "O", "O", "O", "O", "O", "O", "O", "O", "O", "O", "O", "O", "O", "O", "O", "O", "O", "O", "O", "O", "O", "O", "O", "O", "O", "In", "In", "In", "In", "Ga", "Ga", "Ga", "Al", "Al", "Al", "Al", "Al", "Al", "Al", "Ga", "Ga", "Ga", "Ga", "Ga", "Ga", "Ga", "Ga", "Ga", "Ga", "Ga", "Ga", "Ga", "Ga", "O", "O", "O", "O", "O", "O", "O", "O", "O", "O", "O", "O", "O", "O", "O", "O", "O", "O", "O", "O", "O", "O", "O", "O", "O", "O", "O", "O", "O", "O", "O", "O", "O", "O", "O", "O", "O", "O", "O", "O", "O", "O", "In", "In", "In", "Al", "Al", "Al", "Al", "Al", "Al", "Al", "Al", "Al", "Al", "Al", "Ga", "Ga", "Ga", "Al", "Al", "Al", "Al", "Ga", "Ga", "Ga", "Ga", "Ga", "Ga", "Ga"], "cell": [[5.814, 0.0, 0.0], [-2.852713, 11.989287, 0.0], [0.0, 0.0, 21.153072]], "positions": [[0.178144, 1.786156, 0.011358], [0.181222, 1.785107, 3.0402], [0.172324, 1.80546, 6.091824], [0.178657, 1.784134, 9.137447], [2.68912, 1.900643, 3.034937], [2.689821, 1.903911, 6.091824], [2.687301, 1.898747, 9.142677], [0.14938, 6.100477, 0.022085], [0.152056, 6.031199, 3.052858], [0.147799, 6.020946, 6.091824], [0.14981, 6.032186, 9.127072], [2.931004, 6.228238, 3.036756], [2.925461, 6.211402, 6.091824], [2.929278, 6.227985, 9.137563], [0.148472, 9.942454, 0.013285], [0.20892, 9.962531, 3.046216], [0.210551, 9.965958, 6.091824], [0.209634, 9.959957, 9.13536], [2.739104, 10.042921, 3.042519], [2.737432, 10.048423, 6.091824], [2.737478, 10.035255, 9.137151], [1.432699, 11.940925, 1.536694], [1.443328, 11.948, 4.568868], [1.442795, 11.943342, 7.608612], [1.466161, 3.782397, 1.528594], [1.470456, 3.772472, 4.568868], [1.468437, 3.77061, 7.613682], [1.463645, 3.781498, 10.646389], [4.390386, 3.990087, 1.529463], [4.379164, 3.9762, 4.568868], [4.378169, 3.972549, 7.615678], [-1.171331, 8.037819, 1.470951], [-1.200866, 8.04563, 4.568868], [-1.202473, 8.050817, 7.616215], [-1.175771, 8.039647, 10.705183], [1.371612, 8.206443, 1.467861], [1.384068, 8.200569, 4.568868], [1.380627, 8.200406, 7.615391], [-1.390228, 11.876068, 1.462799], [-1.391651, 11.920697, 4.568868], [-1.390007, 11.915115, 7.622727], [-1.392343, 11.873395, 10.712798], [2.981092, 4.087203, 0.014759], [2.980141, 4.085993, 3.042977], [2.981441, 4.074478, 6.091824], [2.976405, 4.085799, 9.134856], [-0.010444, 7.986902, 3.032045], [-0.000497, 7.982445, 6.091824], [-0.011563, 7.984966, 9.149152], [1.315113, 1.761727, 1.522713], [1.304822, 1.783593, 4.568868], [1.306348, 1.779388, 7.613788], [1.571701, 10.110772, 1.516006], [1.573304, 10.115586, 4.568868], [1.570826, 10.109399, 7.612957], [1.568529, 10.108168, 10.65907], [4.333358, 0.989348, 0.024374], [4.33175, 0.991576, 3.050609], [4.331467, 0.992159, 6.091824], [4.330021, 0.989631, 9.125003], [-1.43262, 10.898807, 3.029856], [-1.431858, 10.891404, 6.091824], [-1.434357, 10.889003, 9.15259], [0.064497, 5.014634, 1.514519], [0.059233, 4.983225, 4.568868], [0.057004, 4.984358, 7.614098], [2.984051, 7.265612, 1.517994], [2.974358, 7.239599, 4.568868], [2.972686, 7.246876, 7.610137], [2.981605, 7.264076, 10.655213], [0.17619, 1.785278, 12.159315], [0.182745, 1.762734, 15.157427], [0.182763, 1.764014, 18.158612], [2.686787, 1.89733, 12.163631], [2.683901, 1.891032, 15.157427], [2.685291, 1.892795, 18.157361], [2.688775, 1.899544, 0.006689], [0.145663, 6.099828, 12.149414], [0.14658, 6.109439, 15.157427], [0.149329, 6.109659, 18.158814], [2.922482, 6.216852, 12.159475], [2.925962, 6.23316, 15.157427], [2.926898, 6.235517, 18.159029], [2.924737, 6.220271, 0.011498], [0.148723, 9.941334, 12.157766], [0.148827, 9.934446, 15.157427], [0.147295, 9.934989, 18.161385], [2.769696, 10.078705, 12.158298], [2.769395, 10.064924, 15.157427], [2.767799, 10.069867, 18.160742], [2.770355, 10.084065, 0.013737], [1.431618, 11.938028, 10.637051], [1.420109, 11.933303, 13.652285], [1.419237, 11.928228, 16.656338], [1.419825, 11.935179, 19.669758], [1.459338, 3.792299, 13.656951], [1.457197, 3.790183, 16.656338], [1.461312, 3.793727, 19.663119], [4.389713, 3.986038, 10.644368], [4.400753, 3.998226, 13.659252], [4.39956, 3.993938, 16.656338], [4.400374, 4.003769, 19.661849], [-1.149179, 8.031579, 13.660806], [-1.150476, 8.035774, 16.656338], [-1.14588, 8.028737, 19.659448], [1.368486, 8.202327, 10.708388], [1.355155, 8.202205, 13.658989], [1.35275, 8.202049, 16.656338], [1.357995, 8.204488, 19.662511], [-1.394676, 11.828141, 13.666121], [-1.393589, 11.822764, 16.656338], [-1.394114, 11.830059, 19.653163], [2.980143, 4.084398, 12.156329], [2.974896, 4.095651, 15.157427], [2.976874, 4.095241, 18.159685], [0.012938, 8.010093, 12.171898], [0.004294, 8.010689, 15.157427], [0.004565, 8.011764, 18.156674], [0.014235, 8.011664, -0.0011], [1.313629, 1.75864, 10.650977], [1.320242, 1.735682, 13.656856], [1.321722, 1.731458, 16.656338], [1.320189, 1.737942, 19.662769], [1.566299, 10.107833, 13.657347], [1.563984, 10.102226, 16.656338], [1.567196, 10.108973, 19.66438], [4.331991, 0.988515, 12.146585], [4.330555, 0.98654, 15.157427], [4.330819, 0.984656, 18.162091], [-1.431884, 10.868306, 12.172592], [-1.433366, 10.863485, 15.157427], [-1.434061, 10.867906, 18.156756], [-1.43052, 10.873126, -0.00177], [0.062081, 5.011154, 10.660711], [0.067307, 5.036436, 13.657886], [0.064784, 5.036442, 16.656338], [0.06903, 5.040205, 19.662349], [2.992572, 7.280067, 13.65386], [2.991197, 7.286994, 16.656338], [2.99442, 7.279615, 19.665767]]}}, "run_times": ["r²SCAN relaxation of a strained layer in the DFT code, 2 runs (20 atoms): 32 to 45 s each on 16 vCPUs (AMD EPYC, Intel Xeon).", "r²SCAN bands and permittivity of a strained layer in the DFT code, 2 runs (20 atoms): 81 to 126 s each on 16 vCPUs (AMD EPYC).", "r²SCAN, HSE06, dielectric-dependent hybrid and spin–orbit levels of a strained layer in the DFT code, 2 runs (20 atoms): 98 to 173 s each on 16 vCPUs (AMD EPYC, Intel Xeon).", "r²SCAN relaxation of the superlattice (140 atoms): 102 s on 16 vCPUs (AMD EPYC)."]}